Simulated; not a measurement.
{"material": "NbPSe", "space_group": "Immm (71)", "method": "Plane-wave PAW DFT in our DFT code, on a perfect, fully ordered crystal, which may really be disordered, or stable only at another pressure or temperature. The main method, r²SCAN, relaxed it at 0 K within its space group, and searched its primitive cell for a lower electronic or magnetic state. Its Fermi surface is in r²SCAN, PBEsol, LAK (the meta-GGA of Lebeda, Aschebrock and Kümmel), HSE06 and r²SCAN with spin–orbit coupling, all from that structure and any moments, with no further search. Spin–orbit coupling is left out unless it's named. The interpolated bands were cut into sheets at a row of energies, for a thermal mean at 295 K, and Chambers's formula was summed over the electrons' semiclassical orbits on them, without magnetic breakdown. Except in any section on phonons, the scattering isn't calculated. Every state is assumed to have either the same mean free path λ or the same relaxation time, whose size then cancels from the weak-field Hall coefficient.", "definitions": "The Hall tensor R is that of E = (R B) × J, and is negative for electrons. Its mean is a third of its trace. The Hall density is 1/|eR|, from that mean, and counts the carriers only for a single round pocket. ρλ is the resistivity times an equal path, and its mean is that of the mean conductivity. The Hall mobility is the size of the mean R over the mean resistivity, so in an anisotropic metal it mixes directions. It's left out where the anisotropy is extreme, or puts it above the mobility for every choice of axes. The ballistic conductance is per area of the named plane. x lies along a, y in the plane of a and b, and z at right angles to both.", "tests": "Our tests, as shares of a Hall tensor's largest component (or of 0.5e-10 m³/C, if that is more), for assumed scattering: in the main method, finer meshes and sheets moved about 4,000 metals' tensors at 0 K by a median 0.3%, about one in 100 by over 10%, and the worst by 56%. Our own sum over the triangles stands in for the orbits where the usual sheets failed, where ρλ differs over tenfold between directions, or where the tensors at 0 and 295 K lie very far apart. In PBEsol, VASP with BoltzTraP2 repeated 131 cells of up to 8 atoms within a median 2.5% for equal paths and 5% for equal times, though a tenth were over about 20% off, and the worst 73%. The finer settings moved the mean transverse magnetoresistance at 100 T nm by a median 0.3% of itself and up to 20%, where it's over 0.001%. HSE06's k-mesh is twice as coarse as the others', and neither it nor the phonons' meshes were tested.", "lab_check": "Our Hall coefficients missed their lab check, which was fixed beforehand for equal paths. In 15 nonmagnetic compounds at room temperature, two of them silicides and none an aluminide, the main method's differed from the measured ones by a median 59%, with one sign wrong, and 5 of 14 elements' signs were wrong too. For equal times the compounds' differed by 57%, with no sign wrong. With the phonons' own scattering they differed by 39%, with no sign wrong, in the 14 that gave a value. Most of the measurements are of films or were read off figures, and three doubtful ones were left out. Other studies of three of our worst misses, which we looked for only afterwards, differ from those used by up to tenfold and lie nearer to ours, so these figures may overstate our errors up to twofold.", "doubts": ["Some of these results are doubtful; see the notes after them."], "with_the_phonons'_scattering": "Its phonons weren't calculated, so its stability is unchecked too.", "Hall_coefficient_at_295_K_for_assumed_scattering_1e-10_m3_C": {"r²SCAN": {"equal_mean_free_paths": {"field along a": -1.23, "field along b": -7.44, "field along c": -4.34, "mean": -4.33}, "equal_relaxation_times": {"field along a": 2.23, "field along b": -2.82, "field along c": -2.65, "mean": -1.08}}, "PBEsol": {"equal_mean_free_paths": {"field along a": -0.605, "field along b": -4.25, "field along c": -3.44, "mean": -2.77}, "equal_relaxation_times": {"field along a": 1.78, "field along b": -1.49, "field along c": -1.99, "mean": -0.565}}, "LAK": {"equal_mean_free_paths": {"field along a": -2.21, "field along b": -11.4, "field along c": -4.9, "mean": -6.16}, "equal_relaxation_times": {"field along a": 2.79, "field along b": -3.27, "field along c": -3.16, "mean": -1.21}}, "HSE06": {"equal_mean_free_paths": {"field along a": -0.067, "field along b": -11.6, "field along c": -5.08, "mean": -5.58}, "equal_relaxation_times": {"field along a": 4.3, "field along b": -4.25, "field along c": -2.45, "mean": -0.799}}, "r²SCAN with spin–orbit coupling": {"equal_mean_free_paths": {"field along a": -0.902, "field along b": -7.44, "field along c": -4.32, "mean": -4.22}, "equal_relaxation_times": {"field along a": 2.04, "field along b": -3.5, "field along c": -2.64, "mean": -1.36}}}, "its_mean_for_equal_paths": {"sign": "All 5 methods with a value have it negative, though they share that assumption.", "range_across_methods_1e-10_m3_C": 3.39, "as_percent_of_their_mean_size": 74.0}, "from_that_mean": {"r²SCAN": {"sign": "as of electrons", "Hall_density_1e22_per_cm3": 1.44, "Hall_density_per_atom": 0.253, "Hall_mobility_for_each_nm_of_path_cm2_V_s": 1.79}, "PBEsol": {"sign": "as of electrons", "Hall_density_1e22_per_cm3": 2.25, "Hall_density_per_atom": 0.397, "Hall_mobility_for_each_nm_of_path_cm2_V_s": 1.29}, "LAK": {"sign": "as of electrons", "Hall_density_1e22_per_cm3": 1.01, "Hall_density_per_atom": 0.178, "Hall_mobility_for_each_nm_of_path_cm2_V_s": 2.34}, "HSE06": {"sign": "as of electrons", "Hall_density_1e22_per_cm3": 1.12, "Hall_density_per_atom": 0.197, "Hall_mobility_for_each_nm_of_path_cm2_V_s": 1.85}, "r²SCAN with spin–orbit coupling": {"sign": "as of electrons", "Hall_density_1e22_per_cm3": 1.48, "Hall_density_per_atom": 0.26, "Hall_mobility_for_each_nm_of_path_cm2_V_s": 1.74}}, "by_band_in_r²SCAN_for_equal_paths": {"about": "The bands near the Fermi level, upwards in energy, but for those with next to no part. Two that a screw axis sticks together on a face of the zone count as one.", "bands": [{"percent_of_the_conductivity": 43.8, "part_of_the_mean_Hall_coefficient_1e-10_m3_C": 3.94}, {"percent_of_the_conductivity": 55.8, "part_of_the_mean_Hall_coefficient_1e-10_m3_C": -8.02}, {"percent_of_the_conductivity": 0.4, "part_of_the_mean_Hall_coefficient_1e-10_m3_C": -0.256}]}, "magnetoresistance": {"about": "The rise of the resistivity in a field, in % and to no finer than 0.001, for equal paths. It depends only on the field times the path. A mean is over fields and currents along x, y and z. These values have no lab check.", "transverse_mean": {"r²SCAN": {"100 T nm": 1.4, "1000 T nm": 48.0}, "PBEsol": {"100 T nm": 1.2, "1000 T nm": 44.0}, "LAK": {"100 T nm": 1.7, "1000 T nm": 53.0}, "HSE06": {"100 T nm": 1.0, "1000 T nm": 49.0}, "r²SCAN with spin–orbit coupling": {"100 T nm": 1.4, "1000 T nm": 48.0}}, "longitudinal_mean": {"r²SCAN": {"100 T nm": 0.26, "1000 T nm": 6.8}, "PBEsol": {"100 T nm": 0.29, "1000 T nm": 7.9}, "LAK": {"100 T nm": 0.28, "1000 T nm": 6.8}, "HSE06": {"100 T nm": 0.17, "1000 T nm": 6.7}, "r²SCAN with spin–orbit coupling": {"100 T nm": 0.24, "1000 T nm": 6.9}}, "in_r²SCAN_at_100_T_nm": {"field along x": {"current along x": 0.18, "current along y": 0.55, "current along z": 1.8}, "field along y": {"current along x": 1.1, "current along y": 0.21, "current along z": 2.9}, "field along z": {"current along x": 1.0, "current along y": 0.98, "current along z": 0.37}}}, "Fermi_surface": {"r²SCAN": {"rho_lambda_1e-16_ohm_m2": {"along a": 21.0, "along b": 19.5, "along c": 39.6, "mean": 24.1}, "mean_speed_1e5_m_s": 4.37, "ballistic_conductance_1e15_S_m2": {"(001)": 0.216, "(100)": 0.324, "(010)": 0.333, "(110)": 0.351, "(101)": 0.318, "(011)": 0.327, "(111)": 0.347}}, "PBEsol": {"rho_lambda_1e-16_ohm_m2": {"along a": 19.0, "along b": 18.6, "along c": 30.3, "mean": 21.5}, "mean_speed_1e5_m_s": 4.34, "ballistic_conductance_1e15_S_m2": {"(001)": 0.27, "(100)": 0.357, "(010)": 0.355, "(110)": 0.388, "(101)": 0.352, "(011)": 0.354, "(111)": 0.385}}, "LAK": {"rho_lambda_1e-16_ohm_m2": {"along a": 22.9, "along b": 20.3, "along c": 47.9, "mean": 26.3}, "mean_speed_1e5_m_s": 4.26, "ballistic_conductance_1e15_S_m2": {"(001)": 0.185, "(100)": 0.3, "(010)": 0.318, "(110)": 0.324, "(101)": 0.293, "(011)": 0.309, "(111)": 0.32}}, "HSE06": {"rho_lambda_1e-16_ohm_m2": {"along a": 25.4, "along b": 22.9, "along c": 60.0, "mean": 30.1}, "mean_speed_1e5_m_s": 4.95, "ballistic_conductance_1e15_S_m2": {"(001)": 0.157, "(100)": 0.269, "(010)": 0.284, "(110)": 0.286, "(101)": 0.262, "(011)": 0.272, "(111)": 0.281}}, "r²SCAN with spin–orbit coupling": {"rho_lambda_1e-16_ohm_m2": {"along a": 21.0, "along b": 19.6, "along c": 39.8, "mean": 24.2}, "mean_speed_1e5_m_s": 4.3, "ballistic_conductance_1e15_S_m2": {"(001)": 0.215, "(100)": 0.323, "(010)": 0.332, "(110)": 0.35, "(101)": 0.317, "(011)": 0.326, "(111)": 0.346}}}, "at_0_K": {"Hall_coefficient_1e-10_m3_C": {"r²SCAN": {"equal_mean_free_paths": {"field along a": -1.07, "field along b": -7.98, "field along c": -4.39, "mean": -4.48}, "equal_relaxation_times": {"field along a": 2.06, "field along b": -2.64, "field along c": -2.8, "mean": -1.12}}}, "largest_change_of_a_component_with_finer_meshes_and_sheets_in_r²SCAN": {"equal_mean_free_paths": {"1e-10_m3_C": 0.013, "percent_of_the_largest_component": 0.2}, "equal_relaxation_times": {"1e-10_m3_C": 0.004, "percent_of_the_largest_component": 0.1}}}, "copper_calculated_likewise": {"Hall_coefficient_at_295_K_1e-10_m3_C": {"with_the_phonons'_scattering": {"r²SCAN": -0.399, "PBEsol": -0.389, "RPBE": -0.477}, "equal_mean_free_paths": {"r²SCAN": -0.357, "PBEsol": -0.358, "LAK": -0.35, "HSE06": -0.375}, "equal_relaxation_times": {"r²SCAN": -0.452, "PBEsol": -0.453, "LAK": -0.444, "HSE06": -0.472}}, "transverse_magnetoresistance_at_100_T_nm_percent": {"r²SCAN": 0.027, "PBEsol": 0.027, "LAK": 0.027, "HSE06": 0.028}}, "structure_in_r²SCAN": {"conventional_cell": {"lengths_A": [3.5155, 4.8375, 12.4164], "angles_deg": [90.0, 90.0, 90.0]}, "primitive_vectors_A": [[-1.7577, 2.4187, 6.2082], [1.7577, -2.4187, 6.2082], [1.7577, 2.4187, -6.2082]], "fractional_sites": [["Nb", 0.384, 0.384, 0.0], ["Nb", 0.616, 0.616, 0.0], ["P", 0.2374, 0.0, 0.2374], ["P", 0.7626, 0.0, 0.7626], ["Se", 0.2131, 0.7131, 0.5], ["Se", 0.7869, 0.2869, 0.5]]}, "notes_on_the_results": {"doubts": ["For a field along at least one axis, the Hall coefficient's sign depends on the scattering.", "In r²SCAN its ρλ differs 2-fold between directions, so a polycrystal's Hall coefficient can lie far from this mean."]}, "run_times": ["r²SCAN relaxation of the crystal, with a search for lower electronic states, in our DFT code (6 atoms): 1,549 s on 32 vCPUs (Intel Xeon).", "r²SCAN Fermi sheets at 295 K, with their orbits in a magnetic field, in our DFT code (6 atoms): 734 s on 16 vCPUs (Intel Xeon).", "r²SCAN Fermi sheets at 0 K, with their orbits in a magnetic field, in our DFT code, 2 runs (6 atoms): 29 to 392 s each on 16 vCPUs (AMD EPYC, Intel Xeon).", "PBEsol Fermi sheets at 295 K, with their orbits in a magnetic field, in our DFT code (6 atoms): 207 s on 16 vCPUs (Intel Xeon).", "LAK Fermi sheets at 295 K, with their orbits in a magnetic field, in our DFT code (6 atoms): 289 s on 16 vCPUs (Intel Xeon).", "HSE06 Fermi sheets at 295 K, with their orbits in a magnetic field, in our DFT code (6 atoms): 158 s on 16 vCPUs (Intel Xeon).", "r²SCAN with spin–orbit coupling Fermi sheets at 295 K, with their orbits in a magnetic field, in our DFT code (6 atoms): 169 s on 16 vCPUs (AMD EPYC)."]}